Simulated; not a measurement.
{"formula": "K5InI6", "space_group": "C2/m", "property": "relaxed structure and formation energy", "method": {"name": "r²SCAN+rVV10", "program": "our DFT code"}, "notes": ["A learned potential took the relaxation's first steps, and DFT finished it. No distortion of lower symmetry was looked for, except any that an order of spins or orbitals brings, so the crystal may be unstable against one.", "The values with spin–orbit coupling rest on a further run, with no atom moved. All the others leave it out. In our tests on six compounds, our DFT code and VASP differed by 0.01 eV per atom on average in the coupling's effect on the formation energy.", "The hull is built from a list of measured and predicted phases of these elements, in the same method. Most of those were relaxed by a learned potential and then loosely by DFT, which in a few left the potential's cell as it was.", "A label such as K1 counts that element's sites, in the structure's order.", "The formation energy is relative to bcc K, fcc In and solid I₂.", "Our list of phases has no other structure of this formula, so none was compared.", "The gap of a halide in r²SCAN+rVV10 is typically 25 to 35% too narrow, by our tests."], "structure": {"cell": {"a": 8.567, "b": 14.836, "c": 8.565, "beta": 109.47}, "sites": [["K", "2a", 0, 0, 0], ["K", "4g", 0, 0.3342, 0], ["K", "4h", 0, 0.1669, 0.5], ["In", "2d", 0, 0.5, 0.5], ["I", "4i", 0.25, 0, 0.7489], ["I", "8j", 0.2498, 0.3336, 0.7499]], "relaxed_in": "r²SCAN+rVV10", "before_relaxation": {"source": "a calculated one from the Alexandria database", "space_group": "C2/m", "cell": {"a": 8.761, "b": 15.17, "c": 8.758, "beta": 109.48}, "sites": [["K", "2a", 0, 0, 0], ["K", "4g", 0, 0.3343, 0], ["K", "4h", 0, 0.1672, 0.5], ["In", "2d", 0, 0.5, 0.5], ["I", "4i", 0.2504, 0, 0.7477], ["I", "8j", 0.2488, 0.3343, 0.7496]]}}, "values": {"formation_energy_eV_per_atom": -1.485, "energy_above_hull_meV_per_atom": 14, "cohesive_energy_eV_per_atom": 2.82, "band_gap_eV": 3.63, "gap_is_direct": true, "least_direct_gap_eV": 3.63, "density_g_per_cm3": 3.47, "volume_Å3_per_atom": 42.77, "magnetic_order": "none", "formation_energy_with_spin_orbit_eV_per_atom": -1.469, "band_gap_with_spin_orbit_eV": 3.55, "least_direct_gap_with_spin_orbit_eV": 3.55, "dimensions_of_bonding": 3, "is_polar": false, "nearest_neighbours_Å": {"In–I": 3.49, "K–I": 3.49}, "neighbours": {"K1": "6 I at 3.50 Å [KI₆ octahedron]", "K2": "6 I (2 at 3.49, 2 at 3.50 and 2 at 3.51 Å) [KI₆ octahedron]", "K3": "6 I at 3.50 Å [KI₆ octahedron]", "In": "6 I at 3.49 Å [InI₆ octahedron]", "I1": "1 In at 3.49 Å and 5 K (2 at 3.49 and 3 at 3.50 Å)", "I2": "1 In at 3.49 Å and 5 K (4 at 3.50 and 1 at 3.51 Å)"}, "lowest_mixture_of_other_formulas": [{"formula": "KI", "space_group": "Fm-3m", "share_of_atoms": 0.833, "formation_energy_eV_per_atom": -1.693, "structure_is_from": "the Materials Project"}, {"formula": "InI", "space_group": "Cmcm", "share_of_atoms": 0.167, "formation_energy_eV_per_atom": -0.522, "structure_is_from": "the Materials Project"}], "energy_above_that_mixture_meV_per_atom": 14}, "notes_on_the_results": {"notes": ["The relaxed crystal is itself among the listed phases, one from Alexandria.", "No moments survive from a start with parallel spins.", "The band gap is direct, at the zone-boundary point k = (0, 0, 0.5). Here k is in the reciprocal axes of the conventional cell."], "on_the_method": {"known_error": "On compounds with a large volume per atom in our tests, it missed measured formation enthalpies by 0.06 eV per atom and volumes by 1.7% on average. Its competing phases and elements may have used any of our builds. Put on one zero, their energies agreed within 0.13 meV per atom in nine of ten, but about one magnetic run in fifty ended in another state."}}, "run_times": {"relaxation_and_ground_state": ["The learned potential PET-MAD, first guess at the structure, which DFT may not use (12 atoms): 11 s on 4 vCPUs (Intel Xeon).", "Our DFT code, r²SCAN+rVV10 single point (12 atoms, 3×3×3 k-mesh, spin-polarised): 8 s on 16 vCPUs (Intel Xeon).", "Our DFT code, r²SCAN+rVV10 single point (12 atoms, 18 k-points): 20 s on 4 vCPUs (Intel Xeon).", "Our DFT code, r²SCAN+rVV10 relaxation, 2 runs (12 atoms): 5 s (3×3×3 k-mesh, 5 steps) and 21 s (100 k-points, 2 steps) on 16 vCPUs.", "Our DFT code, r²SCAN+rVV10 single point with band energies, 2 runs (12 atoms, 3×3×3 k-mesh): 8 s (bands at 26 k-points) and 21 s (bands at 75 k-points) on 16 vCPUs (Intel Xeon).", "Our DFT code, r²SCAN+rVV10+SOC single point with band energies (12 atoms, 18 k-points, bands at 11 k-points): 7 s on 16 vCPUs (AMD EPYC).", "Together these used 21 vCPU-minutes."]}}